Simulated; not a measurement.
{"formula": "Y6WO12", "space_group": "R-3", "property": "point defect", "of": {"defect": "interstitial Y"}, "method": {"name": "HSE06 supercell at one k-point, with the atoms held where r²SCAN left them after a search in PBEsol, and corrected for its size", "program": "VASP 6.6.1, with our DFT code for the band gap and the permittivities, and pydefect 0.10.1 for the correction", "known_error": "This sort of defect wasn't checked systematically, but donors' levels deeper than 0.1 eV were 0.3 eV from measured ones on average, and anion vacancies' 0.5 eV."}, "notes": ["Charges from +3 to +1 were calculated, in a supercell of 76 atoms whose images lie 9.8 Å apart. There, at one mean-value k-point, away from Γ, VASP relaxed nine defect structures with PBEsol, and then, with r²SCAN, the best at each charge that the defect held. A relaxation stops, often at its first step in the second functional, once it is predicted to gain under 4 meV more in the first or 8 meV in the second, and that gain is counted. One that runs out of steps may have up to 50 meV left. The size correction (after Kumagai and Oba) uses a static permittivity of 17 to 25 by axis.", "Each charge's spin was chosen in PBEsol, at a k-point that splits degenerate levels, so a higher one may be the true one. Only its likeliest places were calculated, so a lower one may have been missed. Only the nearest neighbours are listed, so longer bonds may be left out.", "In such a compound of W, HSE06's gap may be too wide as well as too narrow, and the levels' depths err with it.", "The remaining notes are on the crystal's structure and ground state.", "In a wide-gap oxide of Ti, V, Nb, Ta, Mo or W, the gap in r²SCAN is typically 0 to 15% below the measured edge of absorption, by our tests."], "caution": "Some of these results are doubtful; see the notes after them.", "values": {"host_band_gap_eV": 4.53, "stable_charges": [3, 2, 1, 0], "further_charges_may_be_stable": true, "transition_levels": [{"charges": "+3/+2", "above_valence_band_eV": 2.84, "below_conduction_band_eV": 1.69}, {"charges": "+2/+1", "above_valence_band_eV": 3.64, "below_conduction_band_eV": 0.89}, {"charges": "+1/0", "above_valence_band_eV": null, "below_conduction_band_eV": null}]}, "structure": {"cell": {"a": 9.762, "c": 9.324}, "sites": [["Y", "18f", 0.0419, 0.2545, 0.6439], ["W", "3a", 0, 0, 0], ["O", "18f", 0.0318, 0.2234, 0.4002], ["O", "18f", 0.0374, 0.1824, 0.8878]], "relaxed_in": "r²SCAN", "starting_structure": "a measured one from the Crystallography Open Database"}, "ground_state": {"method": "r²SCAN", "program": "our DFT code", "energy_above_hull_meV_per_atom": 0, "magnetic_order": "none"}, "notes_on_the_results": {"notes": ["VASP then ran HSE06 on three of the defect's structures and on the perfect cell, with the atoms held. Those are the states that were stable in r²SCAN or might become so, and the hybrid hasn't tested any other charge. The valence-band top is the perfect cell's highest level, moved by r²SCAN's step from its k-point to the true top, and the gap of 4.5 eV is HSE06's by our DFT code. These values leave out spin–orbit coupling, which narrows the ground state's gap by 0.09 eV.", "As the Fermi level rises through the gap, the defect's charge goes from +3 to +2, then +1, then 0. (+3/+2) lies 2.84 eV above the valence-band top and 1.69 eV below the conduction-band bottom. (+2/+1) lies 3.64 eV above the valence-band top and 0.89 eV below the conduction-band bottom. (+1/0) isn't settled: at a charge of 0, its electron might trap itself in so polar a crystal, and no distortion that would trap it was calculated. It isn't known whether the defect can turn negative.", "Counting from the valence-band top, the study from r²SCAN's energies, in the same gap, has (+3/+2) at 2.89 eV; (+2/+1) at 3.68 eV; (+1/0) not settled.", "At a charge of +3, it has 6 O at 2.19 Å. At a charge of +2, with one unpaired electron and 74% of the atoms' spin on one W, it has 6 O at 2.23 Å. At a charge of +1, it has 6 O at 2.16 to 2.42 Å."]}, "run_times": {"this_property": ["Our DFT code, r²SCAN single point (19 atoms, 54 k-points): 8 s on 4 vCPUs (Intel Xeon).", "Our DFT code, HSE06 single point with band energies (19 atoms, 3×3×3 k-mesh, bands at 4 k-points): 59 s on 16 vCPUs (AMD EPYC).", "Our DFT code, r²SCAN single point with band energies (19 atoms, 100 k-points, bands at 4 k-points): 12 s on 4 vCPUs (AMD EPYC).", "Our DFT code, r²SCAN DFPT Γ-point phonons, permittivity and Born charges with their ground state (19 atoms, 54 k-points, further k-points of its own for the field's response): 30 s on 16 vCPUs (AMD EPYC).", "pydefect, finite-size charge corrections, 15 runs: 2 to 3 s each on 4 vCPUs (AMD EPYC), summing to 33 s.", "Its runs, timed or not, include those on the perfect crystal, and the semilocal search for the defect's structures."]}}